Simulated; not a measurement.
{"formula": "AuOF", "space_group": "R-3", "property": "point defect", "of": {"defect": "N on O's site"}, "method": {"name": "HSE06 supercell at one k-point, with the atoms held where r²SCAN left them after a search in PBEsol, and corrected for its size", "program": "VASP 6.6.1, with our DFT code for the band gap and the permittivities, and pydefect 0.10.1 for the correction"}, "notes": ["Charges from +1 to −1 were calculated, in a supercell of 72 atoms whose images lie 11.3 Å apart. There, at one mean-value k-point, away from Γ, VASP relaxed eight defect structures with PBEsol, and then, with r²SCAN, the best at each charge that the defect held. A relaxation stops, often at its first step in the second functional, once it is predicted to gain under 4 meV more in the first or 8 meV in the second, and that gain is counted. One that runs out of steps may have up to 50 meV left. The size correction (after Kumagai and Oba) uses a static permittivity of 4.9 to 5.1 by axis.", "Only the nearest neighbours are listed, so longer bonds may be left out.", "The remaining notes are on the crystal's structure and ground state.", "In our tests on compounds of Rh, Ir, Pd, Pt or Au with oxygen or a halogen, the gap in r²SCAN was typically 30 to 50% narrower than HSE06's, which may itself be too wide."], "caution": "Some of these results are doubtful; see the notes after them.", "structure": {"cell": {"a": 13.35, "c": 6.239}, "sites": [["Au", "18f", 0.0537, 0.4658, 0.1795], ["O", "18f", 0.0054, 0.5837, 0.1201], ["F", "18f", 0.0725, 0.2136, 0.7899]], "relaxed_in": "r²SCAN", "starting_structure": "a guess, made by putting other elements into another crystal's structure, and relaxing or resizing it with learned potentials"}, "values": {"host_band_gap_eV": 3.23, "stable_charges": [0, -1], "transition_levels": [{"charges": "0/-1", "above_valence_band_eV": 2.68, "below_conduction_band_eV": 0.55}]}, "ground_state": {"method": "r²SCAN", "program": "our DFT code", "energy_above_hull_meV_per_atom": 0, "magnetic_order": "none"}, "notes_on_the_results": {"notes": ["VASP then ran HSE06 on four of the defect's structures and on the perfect cell, with the atoms held. Those are the states that were stable in r²SCAN or might become so, and the hybrid hasn't tested any other charge. The valence-band top is the perfect cell's highest level, moved by r²SCAN's step from its k-point to the true top, and the gap of 3.2 eV is HSE06's by our DFT code. These values leave out spin–orbit coupling, which narrows the ground state's gap by 0.03 eV.", "As the Fermi level rises through the gap, the defect's charge goes from 0 to −1. (0/−1) lies 2.68 eV above the valence-band top and 0.55 eV below the conduction-band bottom. No positive state was found to be stable in the gap (though the crossing (+1/0) lies only 0.01 eV inside the valence band).", "Counting from the valence-band top, the study from r²SCAN's energies, in the same gap, has (+1/0) at 0.54 eV; (0/−1) at 2.57 eV.", "At a charge of −1, it has 3 Au at 1.97 to 2.00 Å, where O had 3 Au at 1.98 to 2.01 Å. At a charge of 0, with one unpaired electron and 74% of the atoms' spin on one N, it has 3 Au at 1.94 Å, where O had 3 Au at 1.98 to 2.01 Å, and lies 0.3 Å off the site.", "HSE06 often makes so wide a gap too narrow, by a few tenths of an eV or, in the widest, by over 2 eV, so levels may lie further from one edge or both than is given, and one just inside the true gap may be missed."], "on_the_method": {"known_error": "Only two deep acceptors' levels were checked, which were 0.06 and 0.13 eV deeper than measured."}}, "run_times": {"this_property": ["Our DFT code, r²SCAN single point (18 atoms, 32 k-points): 9 s on 4 vCPUs (AMD EPYC).", "Our DFT code, HSE06 single point with band energies (18 atoms, 32 k-points, bands at 2 k-points): 71 s on 16 vCPUs (AMD EPYC).", "Our DFT code, r²SCAN single point with band energies (18 atoms, 80 k-points, bands at 4 k-points): 12 s on 4 vCPUs (AMD EPYC).", "Our DFT code, r²SCAN DFPT Γ-point phonons, permittivity and Born charges with their ground state (18 atoms, 54 k-points, further k-points of its own for the field's response): 44 s on 16 vCPUs (AMD EPYC).", "pydefect, finite-size charge corrections, 17 runs: 2 to 3 s each on 4 vCPUs, summing to 40 s.", "Its runs, timed or not, include those on the perfect crystal, and the semilocal search for the defect's structures."]}}